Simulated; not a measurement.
{"formula": "RhBr2Cl", "space_group": "Fddd", "property": "band gap", "method": {"name": "HSE06, without phonons or spin–orbit coupling, but for the values that name the coupling", "program": "dft", "known_error": "In our tests on 13 compounds of Ru, Rh or Os without moments, to which it gave under 2.3 eV, HSE06's gap was always wider than the measured one, by 0.35 eV on average."}, "notes": ["If this gap lies between the filled and the empty d levels of Rh, excitations within that shell can absorb light far below it.", "HSE06's band edges were sought on its k-mesh, at points where the ground state's bands lie at or near their edges, and where its own levels pointed to a narrower gap. So a place that symmetry doesn't fix is usually taken from those bands, and is only rough.", "Coordinates of k are in the reciprocal axes of the conventional cell."], "values": {"band_gap_eV": 2.88, "gap_type": "indirect", "valence_top_at": "near k = (0.17, 1, 1)", "conduction_bottom_at": "near k = (0, 0.93, 0)", "least_direct_gap_eV": 2.95, "least_direct_gap_at": "near k = (0, 0.92, 0.12)", "band_gap_with_spin_orbit_eV": 2.83}, "structure": {"origin_choice": 2, "cell": {"a": 7.282, "b": 10.23, "c": 21.11}, "sites": [["Rh", "16g", 0.125, 0.125, 0.0429], ["Br", "32h", 0.1173, 0.3676, 0.2112], ["Cl", "16e", 0.3459, 0.125, 0.125]], "relaxed_in": "r²SCAN+rVV10", "starting_structure": "a calculated one, made by putting other elements into a structure from the Materials Project or the Crystallography Open Database and relaxing it with the learned potential PET-OMat"}, "ground_state": {"method": "r²SCAN+rVV10", "program": "dft", "energy_above_hull_meV_per_atom": 0, "band_gap_eV": 1.74, "magnetic_order": "none"}, "notes_on_the_results": {"notes": ["The gap with spin–orbit coupling is HSE06's, less the 0.05 eV that the coupling takes from the gap in r²SCAN on this structure."]}, "run_times": {"this_property": ["HSE06 single point with band energies (16 atoms, 32 k-points, bands at 7 k-points): 22 s on 16 vCPUs (AMD EPYC).", "r²SCAN single point, 2 runs (16 atoms): 13 s (32 k-points) and 13 s (96 k-points) on 4 vCPUs (AMD EPYC).", "r²SCAN single point with band energies, 3 runs (16 atoms, 32 k-points): from 9 s (bands at 50 k-points) to 13 s (bands at 54 k-points) on 16 vCPUs (AMD EPYC), summing to 32 s.", "r²SCAN single point with band energies, 2 runs (16 atoms, 32 k-points): 8 s (bands at 8 k-points) and 18 s (bands at 15 k-points) on 4 vCPUs (AMD EPYC).", "r²SCAN+SOC single point with band energies (16 atoms, 32 k-points, with a search for the band edges over many further k-points): 24 s on 16 vCPUs (AMD EPYC).", "Together these used 24 vCPU-minutes.", "Of these, the runs added for a study of the band edges with spin–orbit coupling (methods run: r²SCAN, r²SCAN+SOC) used 18 vCPU-minutes.", "A calculation may also rest on runs that weren't added for it."]}}